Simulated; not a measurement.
{"material": "Fe3Al2Si4", "space_group": "Cmcm (63)", "method": "Plane-wave PAW DFT in our DFT code, on a perfect, fully ordered crystal, which may really be disordered, or stable only at another pressure or temperature. The main method, r²SCAN, relaxed it at 0 K within its space group, and searched its primitive cell for a lower electronic or magnetic state. Its Fermi surface is in r²SCAN, PBEsol, LAK (the meta-GGA of Lebeda, Aschebrock and Kümmel) and HSE06, all from that structure and any moments, with no further search. Spin–orbit coupling is left out unless it's named. The interpolated bands were cut into sheets at a row of energies, for a thermal mean at 295 K, and Chambers's formula was summed over the electrons' semiclassical orbits on them, without magnetic breakdown. Except in any section on phonons, the scattering isn't calculated. Every state is assumed to have either the same mean free path λ or the same relaxation time, whose size then cancels from the weak-field Hall coefficient. The Hall tensors for assumed scattering in r²SCAN, PBEsol, LAK and HSE06, at 295 and 0 K, and any bands' parts of them, come instead from further runs, in which our own code summed the weak-field limit of Chambers's formula over the sheets' triangles, with no orbits. Those sheets were cut at the usual accuracy.", "definitions": "The Hall tensor R is that of E = (R B) × J, and is negative for electrons. Its mean is a third of its trace. The Hall density is 1/|eR|, from that mean, and counts the carriers only for a single round pocket. ρλ is the resistivity times an equal path, and its mean is that of the mean conductivity. The Hall mobility is the size of the mean R over the mean resistivity, so in an anisotropic metal it mixes directions. It's left out where the anisotropy is extreme, or puts it above the mobility for every choice of axes. The ballistic conductance is per area of the named plane. x lies along a, y in the plane of a and b, and z at right angles to both.", "tests": "Our tests, as shares of a Hall tensor's largest component (or of 0.5e-10 m³/C, if that is more), for assumed scattering: in the main method, finer meshes and sheets moved about 4,000 metals' tensors at 0 K by a median 0.3%, about one in 100 by over 10%, and the worst by 56%. Our own sum over the triangles stands in for the orbits where the usual sheets failed, where ρλ differs over tenfold between directions, or where the tensors at 0 and 295 K lie very far apart. In PBEsol, VASP with BoltzTraP2 repeated 131 cells of up to 8 atoms within a median 2.5% for equal paths and 5% for equal times, though a tenth were over about 20% off, and the worst 73%. The finer settings moved the mean transverse magnetoresistance at 100 T nm by a median 0.3% of itself and up to 20%, where it's over 0.001%. HSE06's k-mesh is twice as coarse as the others', and neither it nor the phonons' meshes were tested.", "lab_check": "Our Hall coefficients missed their lab check, which was fixed beforehand for equal paths. In 15 nonmagnetic compounds at room temperature, two of them silicides and none an aluminide, the main method's differed from the measured ones by a median 59%, with one sign wrong, and 5 of 14 elements' signs were wrong too. For equal times the compounds' differed by 57%, with no sign wrong. With the phonons' own scattering they differed by 39%, with no sign wrong, in the 14 that gave a value. Most of the measurements are of films or were read off figures, and three doubtful ones were left out. Other studies of three of our worst misses, which we looked for only afterwards, differ from those used by up to tenfold and lie nearer to ours, so these figures may overstate our errors up to twofold.", "doubts": ["Some of these results are doubtful; see the notes after them."], "with_the_phonons'_scattering": "Its phonons weren't calculated, so its stability is unchecked too.", "Hall_coefficient_at_295_K_for_assumed_scattering_1e-10_m3_C": {"r²SCAN": {"equal_mean_free_paths": {"field along a": 72.6, "field along b": 4.35, "field along c": 6.0, "mean": 27.6}, "equal_relaxation_times": {"field along a": 48.2, "field along b": 5.33, "field along c": 5.65, "mean": 19.7}}, "PBEsol": {"equal_mean_free_paths": {"field along a": 58.9, "field along b": 4.02, "field along c": 5.38, "mean": 22.8}, "equal_relaxation_times": {"field along a": 45.8, "field along b": 5.22, "field along c": 5.58, "mean": 18.9}}, "LAK": {"equal_mean_free_paths": {"field along a": 76.6, "field along b": 4.18, "field along c": 6.43, "mean": 29.1}, "equal_relaxation_times": {"field along a": 46.9, "field along b": 5.29, "field along c": 5.78, "mean": 19.3}}, "HSE06": {"equal_mean_free_paths": {"field along a": 69.7, "field along b": 5.03, "field along c": 6.31, "mean": 27.0}, "equal_relaxation_times": {"field along a": 46.0, "field along b": 5.4, "field along c": 5.77, "mean": 19.0}}}, "its_mean_for_equal_paths": {"sign": "All 4 methods with a value have it positive, though they share that assumption.", "range_across_methods_1e-10_m3_C": 6.3, "as_percent_of_their_mean_size": 24.0}, "from_that_mean": {"r²SCAN": {"sign": "as of holes", "Hall_density_1e22_per_cm3": 0.226, "Hall_density_per_atom": 0.0275}, "PBEsol": {"sign": "as of holes", "Hall_density_1e22_per_cm3": 0.274, "Hall_density_per_atom": 0.0334}, "LAK": {"sign": "as of holes", "Hall_density_1e22_per_cm3": 0.215, "Hall_density_per_atom": 0.0262}, "HSE06": {"sign": "as of holes", "Hall_density_1e22_per_cm3": 0.231, "Hall_density_per_atom": 0.0281}}, "by_band_in_r²SCAN_for_equal_paths": {"about": "The bands near the Fermi level, upwards in energy, but for those with next to no part. Two that a screw axis sticks together on a face of the zone count as one.", "bands": [{"percent_of_the_conductivity": 6.8, "part_of_the_mean_Hall_coefficient_1e-10_m3_C": 24.3}, {"percent_of_the_conductivity": 47.5, "part_of_the_mean_Hall_coefficient_1e-10_m3_C": 3.09}, {"percent_of_the_conductivity": 45.7, "part_of_the_mean_Hall_coefficient_1e-10_m3_C": 0.225}]}, "magnetoresistance": {"about": "The rise of the resistivity in a field, in % and to no finer than 0.001, for equal paths. It depends only on the field times the path. A mean is over fields and currents along x, y and z. These values have no lab check.", "transverse_mean": {"r²SCAN": {"100 T nm": 0.46, "1000 T nm": 32.0}, "PBEsol": {"100 T nm": 0.47, "1000 T nm": 31.0}, "LAK": {"100 T nm": 0.5, "1000 T nm": 34.0}, "HSE06": {"100 T nm": 0.43, "1000 T nm": 30.0}}, "longitudinal_mean": {"r²SCAN": {"100 T nm": 0.12, "1000 T nm": 4.1}, "PBEsol": {"100 T nm": 0.14, "1000 T nm": 4.0}, "LAK": {"100 T nm": 0.12, "1000 T nm": 4.4}, "HSE06": {"100 T nm": 0.12, "1000 T nm": 4.4}}, "in_r²SCAN_at_100_T_nm": {"field along x": {"current along x": 0.0, "current along y": 0.2, "current along z": 0.09}, "field along y": {"current along x": 0.022, "current along y": 0.17, "current along z": 0.84}, "field along z": {"current along x": 0.025, "current along y": 1.6, "current along z": 0.18}}}, "Fermi_surface": {"r²SCAN": {"rho_lambda_1e-16_ohm_m2": {"along a": 9.66, "along b": 209.0, "along c": 211.0, "mean": 26.5}, "mean_speed_1e5_m_s": 5.55, "ballistic_conductance_1e15_S_m2": {"(001)": 0.0794, "(100)": 0.536, "(010)": 0.0842, "(110)": 0.514, "(101)": 0.505, "(011)": 0.0822, "(111)": 0.486}}, "PBEsol": {"rho_lambda_1e-16_ohm_m2": {"along a": 9.63, "along b": 190.0, "along c": 185.0, "mean": 26.2}, "mean_speed_1e5_m_s": 5.22, "ballistic_conductance_1e15_S_m2": {"(001)": 0.0851, "(100)": 0.54, "(010)": 0.0897, "(110)": 0.518, "(101)": 0.508, "(011)": 0.0874, "(111)": 0.49}}, "LAK": {"rho_lambda_1e-16_ohm_m2": {"along a": 9.69, "along b": 227.0, "along c": 226.0, "mean": 26.8}, "mean_speed_1e5_m_s": 5.57, "ballistic_conductance_1e15_S_m2": {"(001)": 0.0766, "(100)": 0.533, "(010)": 0.0804, "(110)": 0.512, "(101)": 0.502, "(011)": 0.0798, "(111)": 0.484}}, "HSE06": {"rho_lambda_1e-16_ohm_m2": {"along a": 9.57, "along b": 206.0, "along c": 205.0, "mean": 26.3}, "mean_speed_1e5_m_s": 7.35, "ballistic_conductance_1e15_S_m2": {"(001)": 0.0851, "(100)": 0.541, "(010)": 0.0845, "(110)": 0.519, "(101)": 0.51, "(011)": 0.0834, "(111)": 0.491}}}, "at_0_K": {"Hall_coefficient_1e-10_m3_C": {"r²SCAN": {"equal_mean_free_paths": {"field along a": 74.0, "field along b": 4.44, "field along c": 6.11, "mean": 28.2}, "equal_relaxation_times": {"field along a": 48.1, "field along b": 5.39, "field along c": 5.74, "mean": 19.8}}}, "largest_change_of_a_component_with_finer_meshes_and_sheets_in_r²SCAN": {"equal_mean_free_paths": {"1e-10_m3_C": 0.22, "percent_of_the_largest_component": 0.3}, "equal_relaxation_times": {"1e-10_m3_C": 0.16, "percent_of_the_largest_component": 0.3}}}, "copper_calculated_likewise": {"Hall_coefficient_at_295_K_1e-10_m3_C": {"with_the_phonons'_scattering": {"r²SCAN": -0.399, "PBEsol": -0.389, "RPBE": -0.477}, "equal_mean_free_paths": {"r²SCAN": -0.357, "PBEsol": -0.358, "LAK": -0.35, "HSE06": -0.375}, "equal_relaxation_times": {"r²SCAN": -0.452, "PBEsol": -0.453, "LAK": -0.444, "HSE06": -0.472}}, "transverse_magnetoresistance_at_100_T_nm_percent": {"r²SCAN": 0.027, "PBEsol": 0.027, "LAK": 0.027, "HSE06": 0.028}}, "structure_in_r²SCAN": {"conventional_cell": {"lengths_A": [3.6238, 12.1247, 9.9807], "angles_deg": [90.0, 90.0, 90.0]}, "primitive_vectors_A": [[1.8119, -6.0623, 0.0], [1.8119, 6.0623, 0.0], [0.0, 0.0, 9.9807]], "fractional_sites": [["Fe", 0.8528, 0.1472, 0.25], ["Fe", 0.1472, 0.8528, 0.75], ["Fe", 0.65, 0.35, 0.1258], ["Fe", 0.35, 0.65, 0.6258], ["Fe", 0.65, 0.35, 0.3742], ["Fe", 0.35, 0.65, 0.8742], ["Al", 0.5575, 0.4425, 0.6096], ["Al", 0.4425, 0.5575, 0.1096], ["Al", 0.5575, 0.4425, 0.8904], ["Al", 0.4425, 0.5575, 0.3904], ["Si", 0.2412, 0.7588, 0.25], ["Si", 0.7588, 0.2412, 0.75], ["Si", 0.046, 0.954, 0.25], ["Si", 0.954, 0.046, 0.75], ["Si", 0.8191, 0.1809, 0.0134], ["Si", 0.1809, 0.8191, 0.5134], ["Si", 0.8191, 0.1809, 0.4866], ["Si", 0.1809, 0.8191, 0.9866]]}, "notes_on_the_results": {"doubts": ["In HSE06 the program warned of a possible lower state, with a gap or unpaired spins, though true metals can get that warning too. None was searched for.", "In r²SCAN its ρλ differs 22-fold between directions, so a polycrystal's Hall coefficient can lie far from this mean.", "In r²SCAN, LAK and HSE06 it conducts so poorly in some direction that the Hall components with the current or the Hall voltage along it, and so their mean, may be numerically unsure."]}, "run_times": ["r²SCAN relaxation of the crystal, with a search for lower electronic states, in our DFT code (18 atoms): 446 s on 32 vCPUs (AMD EPYC).", "r²SCAN Fermi sheets at 295 K, with their orbits in a magnetic field, in our DFT code (18 atoms): 144 s on 16 vCPUs (Intel Xeon).", "r²SCAN Fermi sheets at 0 K, with their orbits in a magnetic field, in our DFT code, 2 runs (18 atoms): 56 to 144 s each on 16 vCPUs (Intel Xeon).", "PBEsol Fermi sheets at 295 K, with their orbits in a magnetic field, in our DFT code (18 atoms): 195 s on 16 vCPUs (AMD EPYC).", "LAK Fermi sheets at 295 K, with their orbits in a magnetic field, in our DFT code (18 atoms): 213 s on 16 vCPUs (Intel Xeon).", "HSE06 Fermi sheets at 295 K, with their orbits in a magnetic field, in our DFT code (18 atoms): 641 s on 16 vCPUs (Intel Xeon).", "r²SCAN Fermi sheets at 295 K, for the sum over their triangles, in our DFT code (18 atoms): 97 s on 16 vCPUs (AMD EPYC).", "PBEsol Fermi sheets at 295 K, for the sum over their triangles, in our DFT code (18 atoms): 277 s on 16 vCPUs (Intel Xeon).", "LAK Fermi sheets at 295 K, for the sum over their triangles, in our DFT code (18 atoms): 118 s on 16 vCPUs (AMD EPYC).", "HSE06 Fermi sheets at 295 K, for the sum over their triangles, in our DFT code (18 atoms): 1,065 s on 16 vCPUs (Intel Xeon).", "r²SCAN Fermi sheets at 0 K, for the sum over their triangles, in our DFT code (18 atoms): 167 s on 16 vCPUs (Intel Xeon)."]}